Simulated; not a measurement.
{"film": "RuAl", "face": "RuAl(110)", "precursor": "[RuCl2(CO)3]2", "co_reactants": ["Al(C2H5)3"], "about": "A calculated cycle of thermal atomic layer deposition (ALD), in growth on one face of the film itself, so it says nothing of nucleation on another material. Its values are calculated, and use a measurement only where they say so. The precursor and the process may never have been tried, and volatility wasn't calculated. * marks an adsorbed species, (g) a gas and (s) a solid. Formulas show which atoms are joined, and no multiple bonds.", "caveat": "In rev-vdW-DF2's tests of this slab with Cl, CO and an adatom, a finer k-mesh than the energies' moved an energy of adsorption by up to 0.007 eV (0.4%), a wider cell (where the site was the same) by 0.01 eV (0.6%), and more held layers by 0.05 eV (2.7%), where the percentages are of those energies' mean size. The clean slab has no moment in rev-vdW-DF2, but r²SCAN+rVV10 has a magnetic state that is 1 meV an atom lower, which isn't used.", "series": ["Thermal ALD on RuAl(110) with Al(C2H5)3, in which the metal's precursor changes", "Thermal ALD on RuAl(110) from [RuCl2(CO)3]2, in which the co-reactant changes", "Thermal ALD from [RuCl2(CO)3]2 and Al(C2H5)3, in which the film or its face changes"], "conditions": "[RuCl2(CO)3]2 at 10 Pa for 2 s, then Al(C2H5)3 at 100 Pa for 10 s, each followed by 5 s in vacuum. Single RuCl2(CO)3 units are in equilibrium with larger molecules, which are taken to land as such units with no barrier. Single Al(C2H5)3 units are in equilibrium with larger molecules, which are taken to land as such units with no barrier.", "method": {"slab": "The slab was cut from the crystal at rev-vdW-DF2's lattice (a = 2.993 Å), and is 6.3 Å thick, with its lowest 50% of atoms held and Al and Ru outermost. In rev-vdW-DF2 its surface energy is 42% above that of the lowest face that was tried, (100), at chemical potentials midway between those of the film's equilibria with its two neighbouring solids.", "dft": "Plane-wave PAW DFT in our DFT code. Each adsorbed fragment and each step was calculated alone on a slab about 11 to 14 Å wide. Learned potentials proposed poses and paths, and rev-vdW-DF2 gave the structures and the adsorbates' harmonic vibrations. r²SCAN+rVV10, optB88-vdW and RPBE are single points on those. optB88-vdW is close kin to rev-vdW-DF2, so their agreement shows little. RPBE has no dispersion, and can leave a molecule unbound on those structures, which acts as a false barrier to its landing, so its kinetics means little for bulky precursors. r²SCAN+rVV10 would make this slab a magnet, so for states with a moment it ran without spin, and rev-vdW-DF2's change with spin was added. ", "network": "The steps were listed by rule: the loss of each ligand, the scissions of small fragments, chosen transfers of H and of ligands, and the ways to volatile products. A step outside that list may be faster. A metal complex or silane that any of our cycles doses is taken only in the pose in which it lands, even where a step makes it on the face. Some have a form that is lower by 0.2 to about 2 eV, so such a step can be far too slow. No step here joins C* to C2*, which can matter. The co-reactant by itself runs on all this cycle's steps, which depend on the precursor's ligands, so its own deposit, and whether growth counts as self-limited, can differ greatly between cycles on one face.", "rates": "Harmonic transition-state theory, on the adsorbates' own modes less a saddle's lowest, with those under 50 cm⁻¹ raised to that, and ideal gases with their full entropy. There's no tunnelling, and equivalent paths count once. Diffusion and a molecule's landing in its adsorbed state are assumed to have no barrier. An atom joins or leaves a solid, with no barrier, as a bare adatom. On a flat face a lone one usually lies well above the solid, so the last ligand may leave more easily at a real step or island. A metal atom can also do so with one of the face's O, as at a kink, and in a further run with one halogen. Either can give etching, which may or may not be real. Where DFT's layers of a compound film's own elements, or of Al or Zn, gather into islands, atoms also pass straight between those and the solids, which can speed etching as well as growth, though a step's values are a lone adatom's. Other atoms first have to leave theirs.", "simulation": "Our own mean-field rate equations, with 15 sites a nm² and nothing fitted to measurements, ran from the clean face for up to 100 cycles. Residues can go on building up for thousands, so even a growth that isn't marked as still changing may later fall, or stop. By-products never return, one with a metal, Si or B but no C or H leaves no faster than its vapour pressure in that functional allows (where it isn't also a reactant, and the calculated solids and 100 Pa of O2 can make it up; RPBE's is often many powers of ten above the others', and can give false etching), and the face keeps its structure. In a cycle, residues stay on top and block the face, and a solid that their chemical potentials favour is only noted. The precursor was also run by itself, on the steps that all its cycles on this face share, and once more with its metal's carbides, nitrides, oxides and phosphides free to grow and one atomic layer of the film within reach. Any carbon of its own can also become graphite, with no barrier, in a third such run, and in no other. In those three its own O, and its N except on a nitride, are crowded as its other fragments are. No other solid has a surface of its own, so the model can miss the growth of an oxide that ends a real window. The cycles ended sooner only where they repeated exactly, or were very slow to integrate. Any others are marked as still changing if their deposit varied by over 5% plus 0.005 atoms a nm² in the last 30, unless they swing. A swing's mean can depend on the time steps. The metal and each calculated compound of the film's two elements can grow, with no barrier to nucleation or to mixing, though a bare metal atom reaches a compound only through its pure solid, and one atomic layer of the earlier film can react in each cycle, or in the whole of a reactant's run by itself. Many windows rest on that depth. Bare foreign adatoms that are under 1e-20 a site name no solid, unless the face also holds islands of them, or bare carbon chains. A gas whose solids weren't calculated is assumed to have another halide's vapour pressure: RuCl3 takes RuI3's. In rev-vdW-DF2 at 300 °C, 37 pairs of one metal's like chlorides, bromides and iodides, of which at least one was under 100 Pa, differed by a mean 0.8 powers of ten (6% of the free energy of vaporisation), and Mo's and Rh's fluorides by up to 4.", "crowding": "A fragment's binding weakens as in DFT's layers of it, or of one with the same two or more atoms other than H, and steeply beyond the densest, which a small cell can make too sharp for a large ligand. Any other, and NH3, is raised by the layer's spreading pressure times its van der Waals footprint, and if it's volatile by at most its binding. Any attraction in DFT's layers is left out, unless single atoms gather into islands. A gas with a calculated vapour pressure counts as volatile above 1e-4 Pa, a sharp switch that can itself start or stop the growth. Only this cycle's own layers lend their curves, so another cycle on this face may crowd the same fragment differently. A molecule that may lie on top of the layer takes almost no room, so one that evaporates slowly can pile up past a layer. A metal complex's saddle is raised as its reactants are, and any other by the mean of its two sides. There are no hydrogen bonds between unlike species, so NH3 and H2O are hindered too much. In 5678 of our rev-vdW-DF2 calculations of a fragment or a saddle in a layer of another, made after this rule was chosen, the mean rise was 0.52 eV, and 0.80 eV by this rule, whose mean error was 0.50 eV (77% of the rises' mean size). 40% of those layers were of O, CO, Cl or F, and 75% on pure metals. A full layer can jam, since a step's products need their whole size in it, which can give a false lack of growth. Growth can be very sensitive to those sizes: making one residue 7% smaller cut one cycle's a hundredfold, and giving fragments that differ only in H their own sizes, in place of one, moved some onsets by over 200 K, in several functionals alike. The model also assumes that H crowds only H, that bare metal atoms crowd only each other, that a co-reactant's own O, N, halogen, Si, B, Al or Zn species crowd only each other (but for O beside a halide or oxide precursor), and that all the rest crowd each other. In DFT's layers those groups do crowd each other. The assumption stands in for a real layer's defects and for reactions on top of it, so the groups' amounts can add up to more than a real face holds. One further run has a single group."}, "checks_against_measurements": ["This model missed our pass mark against published processes (70% of each outcome right, and temperatures within 50 K, better than guessing their median and 75% in order). So did an earlier version, whose cases guided its changes. It ran at its own doses, on flat faces, and is fitted to no case, but wasn't built blind to any. Growth counted, self-limited or not, at any temperature that the paper tried, unless one foreign solid stayed favoured. The figures are rev-vdW-DF2's. Its new cases are too few for a pass. Of 6 processes that grew the metal, it grew it in 3, but all of those are just old cases with one more dose. In 6 that grew an oxide or a nitride, it grew no metal, but nothing else either. For 7 precursors, its temperatures of decomposition were a mean 219 K from the published ones (42% of the absolute temperature; +162 K with its sign), or 120 K (23%; +40 K) if their carbon can become graphite, against 85 K for guessing their median. Many of the published ones are only upper bounds, and one is disputed. On the old cases, which are no test of the changes, it grew the metal in 19 of the 24 that did (RPBE in 4, and rev-vdW-DF2 in 2 if every adsorbate crowds every other), and wrongly in 3 of the 11 that didn't. It was off by 78 K (16%; +58 K) in 18 lowest reported temperatures of growth, against 47 K for guessing, and by 267 K (50%; +255 K) in 8 of decomposition, or 126 K (24%; +37 K) with graphite, against 86 K. Temperatures outside 50 to 650 °C count as those ends, and without graphite 9 of the 15 precursors didn't decompose below 650 °C. Most of the processes that grew the metal burn the ligands of Ru, Rh or Ir, and none confirms the model's growth from a chloride, or of a silicide or an aluminide.", "The model also missed our pass mark on published processes for Co, Cu, Ni, Pt, W and four nitrides, with no silicide or aluminide among them. They were listed beforehand, but the model was then changed after runs on closely related cycles, and a few weren't calculated. In rev-vdW-DF2 it grew the metal in 13 of 15 that did (7 if every adsorbate crowds every other, and 4 in RPBE), though two of those were only a Cu precursor's own decomposition. The count stayed at 13 until more of nitrogen's steps were added, which made it 14, but that came after these results had been seen, so the gain is no test. It grew the metal in just 2 of 12 more that had been set aside as poorer tests. It grew a conducting nitride in 2 of 10 that did, and only from 450 °C. Of 28 that gave an oxide, another nitride or nothing, it wrongly grew the conductor in 11 (4 with that crowding), and nothing in 14. With O₂ or O₃ as the only co-reactant, all 12 processes of Co, Cu, Ni and W really gave oxides, but it gave the metal in 7. It was off by a mean 122 K (23% of the absolute temperature; +89 K with its sign) in 11 lowest reported temperatures of growth, most of all on the nitrides, against 79 K for guessing their median. In 11 temperatures of decomposition, many only bounds and none on Cu or Ni, it was off by 264 K (51%; +264 K), or 135 K (26%; +84 K) with graphite, against 66 K. Those figures count as 650 °C the 2 that didn't grow below that, and the 7 that didn't decompose (1 with graphite).", "Against the tabulated enthalpies of 26 whole reactions of 12 precursors (halides, carbonyls and RuO₄), for each molecule of precursor, the mean absolute error was 1.57 eV (47% of the mean size) in rev-vdW-DF2, 1.59 (47%) in r²SCAN+rVV10, 1.94 (57%) in optB88-vdW and 1.76 (52%) in RPBE. Every one was too far uphill in every method, so the methods' spread doesn't show this error. VASP repeated three of them in all but RPBE, and was a further 0.05 to 0.36 eV uphill (2% to 13% of the error). In rev-vdW-DF2, 93 differences between them of over 0.3 eV (5.1 on average) were 15% off, and 95% had the right sign. So rev-vdW-DF2 missed our pass mark (0.5 eV and 15%). For 3 that burn two precursors' ligands, the mean absolute error was 5.53 eV (8.9% of the mean size) in rev-vdW-DF2, 4.46 (7.1%) in r²SCAN+rVV10, 5.67 (9.1%) in optB88-vdW and 4.88 (7.8%) in RPBE. So rev-vdW-DF2 missed our pass mark (the same).", "Against 15 barriers of small molecules on Ru, Rh, Ir and NiAl, derived from measurements (three are those of functionals that match molecular beams, one of them RPBE), the mean absolute error was 0.41 eV (46% of the mean size) in rev-vdW-DF2, 0.50 (55%) in r²SCAN+rVV10, 0.35 (39%) in optB88-vdW and 0.16 (18%) in RPBE. On average rev-vdW-DF2 put the 7 from the gas 0.56 eV (77%) too low, the 5 splittings on the surface 0.29 eV (31%) too low and the 3 recombinations 0.28 eV (22%) too high. In rev-vdW-DF2, 29 differences between them of over 0.2 eV (0.87 on average) were 58% off, and 86% had the right sign. So rev-vdW-DF2 missed our pass mark (0.2 eV and 25%, with differences under 50% off and 85% right in sign). RPBE met it. Trends between faces are barely tested. No measured case had a halogen, a precursor or a large ligand, or was on Mo or a silicide.", "Against 9 binding energies of H, O and small molecules on Ru, Rh and Ir, derived from measurements, the mean absolute error was 0.33 eV (29% of the mean size) in rev-vdW-DF2, 0.49 (43%) in r²SCAN+rVV10, 0.33 (29%) in optB88-vdW and 0.29 (25%) in RPBE. In rev-vdW-DF2, all of them were too strong. RPBE's error is mostly that of NH₃ and two alkanes, which it binds too weakly or not at all. In rev-vdW-DF2, 7 differences between them of over 0.2 eV (0.61 on average) were 25% off, and 100% had the right sign. So rev-vdW-DF2 missed our pass mark (0.2 eV and 25%, with differences under 50% off and 85% right in sign). Trends between faces are barely tested. No measured case had a halogen, a precursor or a large ligand, or was on Mo or a compound."], "this_network": {"fragments": 61, "steps": {"with a saddle": 91, "with no saddle on their lowest proposed path": 3, "with an estimated top": 6, "dropped, since a fragment of theirs falls apart by itself": 2}, "layers": 15}, "how_steps_are_given": "Each functional's list is the reaction energy and the barrier (electronic, in eV), and log10 of the rate constant per second at 200, 300 and 400 °C. All are for the bare face, and count from reactants that lie apart, so crowding changes them. A rate is the constant times each reactant's coverage, and a landing's is for one site at its dose's pressure. The bonds and the prefactor are rev-vdW-DF2's, and the prefactor goes with the electronic barrier at 300 °C. The lists of fastest steps rank only scissions, chosen transfers and desorption, and not additions or most other reverse steps, which may be faster.", "cycle": {"simulation": "rev-vdW-DF2's at 125 °C", "outcome": "self-limited growth, with solid C favoured", "its last cycle's balance for each Ru atom, to two figures, without traces but with side reactions, which an endless supply of gas can make huge": "0.49 [RuCl2(CO)3]2(g) + 1.8 Al(C2H5)3(g) → RuAl(s) + 0.18 Al(C2H5)2Cl(g) + 0.088 Al(C2H5)Cl2(g) + 0.55 AlCl3(g) + 4.8 C2H4(g) + 0.13 C2H2(g) + 3 CO(g) + 2.6 H2(g)", "route": "One closed route along that cycle's net flows, for one unit of RuAl. Others run beside it, so its net reaction needn't be the balance.", "net": {"reaction": "1/2 [RuCl2(CO)3]2(g) + 5/3 Al(C2H5)3(g) → RuAl(s) + 2/3 AlCl3(g) + 5 C2H4(g) + 3 CO(g) + 5/2 H2(g)", "electronic energy, and free energy at 200, 300 and 400 °C with each gas at 1 bar, in eV": {"rev-vdW-DF2": [4.33, -2.36, -3.56, -4.74], "r²SCAN+rVV10": [4.94, -1.74, -2.95, -4.13], "optB88-vdW": [4.36, -2.33, -3.53, -4.72], "RPBE": [3.31, -3.38, -4.58, -5.77]}, "agreement": "The functionals agree on the sign at 300 °C, where they differ by up to 1.63 eV, or 45% of its mean size.", "by_other_methods": {"about": "Enthalpy at 298 K, partly from measurement. The gases and the solid's free atoms are in each method, in Gaussians, with rev-vdW-DF2's vibrations. The atoms condense by their elements' measured enthalpies of sublimation (CRC Handbook, 2000), and a compound forms from its elements in rev-vdW-DF2. It has no spin–orbit coupling, whose lowering of a heavy atom would put deposition further downhill. No rate or simulation uses it. Against the tabulated enthalpies of 12 reductions of gaseous halides and oxides by H₂, the mean absolute error was 0.46 eV (20% of the mean size) in ωB97M-V, 0.55 (23%) in ωB97M(2) and 0.35 (15%) in CCSD(T). So ωB97M-V missed our pass mark (0.5 eV and 15%). On the 26 reactions by which the slabs' methods were checked, the mean absolute error was 0.72 eV (21% of the mean size) in ωB97M-V, 0.85 (25%) in ωB97M(2) and 0.32 (9.4%) in CCSD(T). On the 3 that burn ligands, the mean absolute error was 1.68 eV (2.7% of the mean size) in ωB97M-V, 1.68 (2.7%) in ωB97M(2) and 0.32 (2.1%) in CCSD(T) (on the 1 that gave a value). No scored case had Rh or Ir.", "enthalpy_at_25_°C_eV": {"CCSD(T)": 2.54, "ωB97M-V": 2.63, "ωB97M(2)": 3.37}}}, "doses": [{"dose": "[RuCl2(CO)3]2", "sum": "1/2 [RuCl2(CO)3]2(g) + 5/3 Al* → RuAl(s) + 2/3 AlCl3(g) + 3 CO(g)", "steps": [{"step": "[RuCl2(CO)3]2(g) → 2 RuCl2(CO)3*", "times": "1/2", "rev-vdW-DF2": [-7.92, 0.0, 3.6, 3.4, 2.5], "r²SCAN+rVV10": [-9.01, 0.0, 3.6, 3.5, 3.3], "optB88-vdW": [-7.36, 0.0, 3.6, 3.5, 2.9], "RPBE": [-4.23, 0.0, 0.7, -1.3, -2.7]}, {"step": "RuCl2(CO)3* + Al* → RuCl(CO)3* + AlCl*", "times": "2/3", "rev-vdW-DF2": [-1.09, 0.44, 8.4, 9.2, 9.8], "r²SCAN+rVV10": [-1.22, 0.59, 6.7, 7.8, 8.6], "optB88-vdW": [-1.07, 0.38, 9.0, 9.7, 10.2], "RPBE": [-1.23, 0.41, 8.7, 9.4, 10.0], "bonds_at_the_saddle": "Ru–Cl 2.67 Å, Cl–Al 2.85 Å", "log10_prefactor": 13.0}, {"step": "RuCl2(CO)3* → RuCl(CO)3* + Cl*, with no saddle by assumption", "times": "1/3", "note": "Many starts of RuCl2(CO)3* fell apart as they relaxed on the learned potential PET-MAD, so the simulation lets it split and rejoin with no saddle, beside any path that has one. DFT didn't test that.", "reaction_energy_eV": {"rev-vdW-DF2": -0.77, "r²SCAN+rVV10": -0.86, "optB88-vdW": -0.69, "RPBE": -0.5}}, {"step": "RuCl(CO)3* → RuCl(CO)2* + CO*", "rev-vdW-DF2": [-0.07, 0.12, 11.8, 12.0, 12.2], "r²SCAN+rVV10": [0.04, 0.15, 11.5, 11.8, 12.0], "optB88-vdW": [-0.15, 0.05, 12.5, 12.6, 12.7], "RPBE": [-0.49, 0.0, 13.0, 13.1, 13.1], "bonds_at_the_saddle": "Ru–O 2.91 Å", "log10_prefactor": 13.1}, {"step": "RuCl(CO)2* → RuCl(CO)* + CO*", "rev-vdW-DF2": [-0.11, 0.15, 11.1, 11.4, 11.6], "r²SCAN+rVV10": [-0.02, 0.14, 11.3, 11.5, 11.7], "optB88-vdW": [-0.18, 0.15, 11.2, 11.5, 11.6], "RPBE": [-0.32, 0.25, 10.1, 10.6, 10.9], "bonds_at_the_saddle": "Ru–C 2.32 Å", "log10_prefactor": 12.7}, {"step": "RuCl(CO)* → RuCl* + CO*", "rev-vdW-DF2": [-0.28, 0.4, 9.0, 9.8, 10.3], "r²SCAN+rVV10": [-0.16, 0.41, 8.9, 9.7, 10.2], "optB88-vdW": [-0.33, 0.33, 9.8, 10.4, 10.9], "RPBE": [-0.58, 0.2, 11.1, 11.5, 11.8], "bonds_at_the_saddle": "Ru–C 2.66 Å", "log10_prefactor": 13.3}, {"step": "RuCl* → Ru* + Cl*", "rev-vdW-DF2": [0.26, 0.54, 6.6, 7.6, 8.3], "r²SCAN+rVV10": [0.22, 0.55, 6.5, 7.6, 8.3], "optB88-vdW": [0.29, 0.55, 6.6, 7.6, 8.3], "RPBE": [0.52, 0.76, 4.3, 5.7, 6.7], "bonds_at_the_saddle": "Ru–Cl 2.88 Å", "log10_prefactor": 12.4}, {"step": "AlCl* + Cl* → AlCl2*", "times": "2/3", "rev-vdW-DF2": [0.18, 0.29, 9.5, 10.1, 10.5], "r²SCAN+rVV10": [0.18, 0.31, 9.4, 9.9, 10.3], "optB88-vdW": [0.12, 0.26, 9.9, 10.4, 10.7], "RPBE": [0.07, 0.24, 10.1, 10.6, 10.9], "bonds_at_the_saddle": "Al–Cl 2.61 Å", "log10_prefactor": 12.6}, {"step": "AlCl2* + Cl* → AlCl3*, with no saddle by assumption", "times": "2/3", "note": "Many starts of AlCl3* fell apart as they relaxed on the learned potential PET-MAD, so the simulation lets it split and rejoin with no saddle, beside any path that has one. DFT didn't test that.", "reaction_energy_eV": {"rev-vdW-DF2": 0.0, "r²SCAN+rVV10": -0.04, "optB88-vdW": -0.06, "RPBE": -0.02}}, {"step": "AlCl3* → AlCl3(g)", "times": "2/3", "rev-vdW-DF2": [2.3, 2.3, -7.3, -3.2, -0.4], "r²SCAN+rVV10": [2.6, 2.6, -10.5, -5.9, -2.7], "optB88-vdW": [2.28, 2.28, -7.1, -3.1, -0.3], "RPBE": [1.22, 1.22, 4.2, 6.3, 7.7], "log10_prefactor": 17.0}, {"step": "CO* → CO(g)", "times": "3", "rev-vdW-DF2": [2.26, 2.26, -7.7, -3.7, -0.9], "r²SCAN+rVV10": [2.42, 2.42, -9.4, -5.1, -2.1], "optB88-vdW": [2.2, 2.2, -7.1, -3.2, -0.5], "RPBE": [1.9, 1.9, -3.9, -0.5, 1.8], "log10_prefactor": 16.2}, {"step": "Ru* → Ru(s)", "reaction_energy_eV": {"rev-vdW-DF2": -1.53, "r²SCAN+rVV10": -1.58, "optB88-vdW": -1.46, "RPBE": -1.42}}, {"step": "Ru(s) + Al* → RuAl(s)", "reaction_energy_eV": {"rev-vdW-DF2": -0.38, "r²SCAN+rVV10": -0.54, "optB88-vdW": -0.37, "RPBE": -0.63}}]}, {"dose": "Al(C2H5)3", "sum": "5/3 Al(C2H5)3(g) → 5/3 Al* + 5 C2H4(g) + 5/2 H2(g)", "steps": [{"step": "Al(C2H5)3(g) → Al(C2H5)3*", "times": "5/3", "rev-vdW-DF2": [-2.38, 0.0, 4.9, 4.8, 4.8], "r²SCAN+rVV10": [-2.76, 0.0, 4.9, 4.8, 4.8], "optB88-vdW": [-2.31, 0.0, 4.9, 4.8, 4.8], "RPBE": [-0.56, 0.0, 4.1, 3.1, 2.5]}, {"step": "Al(C2H5)3* → Al(C2H5)2* + C2H5*", "times": "5/3", "rev-vdW-DF2": [-0.31, 9.7, 10.3, 10.8], "r²SCAN+rVV10": [-0.38, 9.7, 10.4, 10.8], "optB88-vdW": [-0.17, 0.41, 9.0, 9.8, 10.3], "RPBE": [-0.45, 0.31, 10.0, 10.6, 11.0], "bonds_at_the_saddle": "Al–C 3.20 Å", "log10_prefactor": 13.3}, {"step": "Al(C2H5)2* → Al(C2H5)* + C2H5*", "times": "5/3", "rev-vdW-DF2": [-0.35, 0.0, 12.4, 12.4, 12.4], "r²SCAN+rVV10": [-0.44, 0.02, 12.2, 12.2, 12.2], "optB88-vdW": [-0.21, 0.01, 12.3, 12.3, 12.3], "RPBE": [-0.24, 0.03, 12.0, 12.1, 12.1], "bonds_at_the_saddle": "Al–C 2.37 Å", "log10_prefactor": 12.4}, {"step": "C2H5* → C2H4* + H*", "times": "5", "rev-vdW-DF2": [-0.46, 0.1, 12.8, 12.9, 12.9], "r²SCAN+rVV10": [-0.48, 0.11, 12.7, 12.8, 12.9], "optB88-vdW": [-0.45, 0.13, 12.5, 12.6, 12.7], "RPBE": [-0.42, 0.11, 12.6, 12.7, 12.8], "bonds_at_the_saddle": "C–H 1.51 Å", "log10_prefactor": 13.8}, {"step": "C2H4* → C2H4(g)", "times": "5", "rev-vdW-DF2": [1.37, 1.37, 2.3, 4.8, 6.5], "r²SCAN+rVV10": [1.56, 1.56, 0.3, 3.1, 5.1], "optB88-vdW": [1.26, 1.26, 3.5, 5.8, 7.3], "RPBE": [0.63, 0.63, 10.2, 11.3, 12.0], "log10_prefactor": 16.8}, {"step": "2 H* → H2*, with no saddle by assumption", "times": "5/2", "note": "Many starts of H2* fell apart as they relaxed on the learned potential PET-MAD, so the simulation lets it split and rejoin with no saddle, beside any path that has one. DFT didn't test that.", "reaction_energy_eV": {"rev-vdW-DF2": 0.52, "r²SCAN+rVV10": 0.66, "optB88-vdW": 0.5, "RPBE": 0.49}}, {"step": "H2* → H2(g)", "times": "5/2", "rev-vdW-DF2": [0.78, 0.78, 6.4, 7.8, 8.7], "r²SCAN+rVV10": [0.94, 0.94, 4.7, 6.4, 7.5], "optB88-vdW": [0.69, 0.69, 7.4, 8.6, 9.4], "RPBE": [0.56, 0.56, 8.7, 9.7, 10.4], "log10_prefactor": 14.7}, {"step": "Al(C2H5)Cl* → AlCl* + C2H5*", "times": "5/3", "rev-vdW-DF2": [-0.24, 0.25, 10.0, 10.4, 10.7], "r²SCAN+rVV10": [-0.35, 0.2, 10.6, 10.9, 11.2], "optB88-vdW": [-0.07, 0.35, 9.0, 9.6, 10.0], "RPBE": [-0.15, 0.33, 9.2, 9.8, 10.2], "bonds_at_the_saddle": "Al–C 3.21 Å", "log10_prefactor": 12.7}, {"step": "AlCl* → Al* + Cl*", "times": "5/3", "rev-vdW-DF2": [0.32, 0.64, 5.6, 6.8, 7.6], "r²SCAN+rVV10": [0.36, 0.77, 4.3, 5.7, 6.7], "optB88-vdW": [0.38, 0.66, 5.5, 6.7, 7.5], "RPBE": [0.73, 0.93, 2.5, 4.2, 5.5], "bonds_at_the_saddle": "Al–Cl 2.44 Å", "log10_prefactor": 12.5}, {"step": "Al(C2H5)* + Cl* → Al(C2H5)Cl*", "times": "5/3", "rev-vdW-DF2": [0.03, 0.16, 11.0, 11.3, 11.5], "r²SCAN+rVV10": [0.05, 0.19, 10.7, 11.0, 11.3], "optB88-vdW": [-0.01, 0.13, 11.4, 11.6, 11.8], "RPBE": [0.12, 0.12, 11.5, 11.7, 11.9], "bonds_at_the_saddle": "Al–Cl 2.61 Å", "log10_prefactor": 12.7}]}]}, "competing_reactions": {"fastest_steps_of_each_reactant_and_ligand": {"RuCl2(CO)3*": [{"step": "RuCl2(CO)3* → RuCl(CO)3* + Cl*, with no saddle by assumption", "values": "as above"}, {"step": "RuCl2(CO)3* → RuCl(CO)3* + Cl*", "rev-vdW-DF2": [-0.77, 0.1, 11.0, 11.2, 11.3], "r²SCAN+rVV10": [-0.86, 0.07, 11.4, 11.5, 11.5], "optB88-vdW": [-0.69, 0.14, 10.7, 10.9, 11.0], "RPBE": [-0.5, 0.13, 10.8, 11.0, 11.1], "bonds_at_the_saddle": "Ru–Cl 3.21 Å", "log10_prefactor": 12.1}, {"step": "RuCl2(CO)3* → RuCl2(CO)2* + CO*", "rev-vdW-DF2": [-0.78, 0.3, 9.9, 10.4, 10.8], "r²SCAN+rVV10": [-0.83, 0.33, 9.5, 10.1, 10.6], "optB88-vdW": [-0.76, 0.28, 10.0, 10.6, 10.9], "RPBE": [-0.75, 0.25, 10.4, 10.8, 11.2], "bonds_at_the_saddle": "Ru–C 2.65 Å", "log10_prefactor": 13.1}, {"step": "RuCl2(CO)3* → RuCl2(CO)3(g)", "rev-vdW-DF2": [4.9, 4.9, -32.5, -23.4, -17.1], "r²SCAN+rVV10": [5.56, 5.56, -39.5, -29.2, -22.0], "optB88-vdW": [4.66, 4.66, -29.9, -21.3, -15.3], "RPBE": [2.7, 2.7, -9.1, -4.1, -0.6], "log10_prefactor": 19.6}], "Al(C2H5)3*": [{"step": "Al(C2H5)3* → Al(C2H5)2* + C2H5*", "values": "as above"}, {"step": "Al(C2H5)3* + RuCl2(CO)3* → Al(C2H5)3Cl* + RuCl(CO)3*", "rev-vdW-DF2": [0.1, 1.03, 1.5, 3.4, 4.8], "r²SCAN+rVV10": [0.18, 1.23, -0.7, 1.7, 3.3], "optB88-vdW": [0.15, 0.93, 2.5, 4.3, 5.5], "RPBE": [0.08, 0.95, 2.3, 4.1, 5.4], "bonds_at_the_saddle": "Ru–Cl 3.09 Å, Al–Cl 3.16 Å", "log10_prefactor": 12.5}, {"step": "Al(C2H5)3* → Al(C2H5)3(g)", "rev-vdW-DF2": [2.38, 2.38, -5.6, -1.2, 1.9], "r²SCAN+rVV10": [2.76, 2.76, -9.7, -4.6, -1.0], "optB88-vdW": [2.31, 2.31, -4.9, -0.6, 2.4], "RPBE": [0.56, 0.56, 13.0, 13.1, 13.1], "log10_prefactor": 19.7}], "CO*": [{"step": "CO* → C* + O*", "rev-vdW-DF2": [-0.01, 1.72, -5.9, -2.8, -0.6], "r²SCAN+rVV10": [-0.24, 1.76, -6.2, -3.1, -0.8], "optB88-vdW": [0.01, 1.74, -6.1, -3.0, -0.8], "RPBE": [0.45, 2.13, -10.2, -6.3, -3.6], "bonds_at_the_saddle": "C–O 1.71 Å", "log10_prefactor": 12.4}, {"step": "CO* → CO(g)", "values": "as above"}], "C2H5*": [{"step": "C2H5* → C2H4* + H*", "values": "as above"}, {"step": "C2H5* → CH3CH* + H*", "rev-vdW-DF2": [-0.31, 0.21, 11.8, 12.0, 12.2], "r²SCAN+rVV10": [-0.4, 0.21, 11.8, 12.0, 12.2], "optB88-vdW": [-0.27, 0.25, 11.4, 11.7, 11.9], "RPBE": [-0.25, 0.25, 11.3, 11.6, 11.8], "bonds_at_the_saddle": "C–H 1.57 Å", "log10_prefactor": 13.8}, {"step": "C2H5* → CH2* + CH3*", "rev-vdW-DF2": [0.11, 1.11, 2.1, 4.2, 5.6], "r²SCAN+rVV10": [0.05, 1.22, 1.0, 3.2, 4.8], "optB88-vdW": [0.12, 1.07, 2.5, 4.5, 5.9], "RPBE": [0.18, 1.11, 2.2, 4.2, 5.6], "bonds_at_the_saddle": "C–C 2.05 Å", "log10_prefactor": 13.9}]}, "the_precursor_alone": {"about": "One dose and purge of the precursor on the clean face at 400 °C, in rev-vdW-DF2's simulation.", "gases_given_off_less_taken_up_per_nm2": {"CO(g)": 85, "RuCl2(CO)3(g)": -26, "Cl2(g)": 13, "AlCl3(g)": 7.5, "[RuCl2(CO)3]2(g)": -1.1, "RuCl3(g)": 0.03}, "left_on_each_nm2": {"Cl*": 8.1}, "doubt": "For its gases to leave at 400 °C, the model's crowding has to weaken their binding: Cl2's by at least 2.3 eV. On a real face they may stay, or react in another way.", "one_of_its_routes": "RuCl2(CO)3(g) → Ru(s) + Cl2(g) + 3 CO(g)", "steps": [{"step": "RuCl2(CO)3(g) → RuCl2(CO)3*", "rev-vdW-DF2": [-4.9, 0.0, 1.3, 2.9, 3.6], "r²SCAN+rVV10": [-5.56, 0.0, 0.2, 2.0, 3.1], "optB88-vdW": [-4.66, 0.0, 0.9, 2.5, 3.5], "RPBE": [-2.7, 0.0, 3.7, 3.7, 3.6]}, {"step": "RuCl2(CO)3* → RuCl2(CO)2* + CO*", "values": "as above"}, {"step": "RuCl2(CO)2* → RuCl2(CO)* + CO*", "rev-vdW-DF2": [0.0, 0.32, 9.7, 10.3, 10.7], "r²SCAN+rVV10": [0.15, 0.42, 8.6, 9.3, 9.9], "optB88-vdW": [-0.1, 0.26, 10.3, 10.7, 11.1], "RPBE": [-0.29, 0.24, 10.5, 10.9, 11.3], "bonds_at_the_saddle": "Ru–O 2.73 Å", "log10_prefactor": 13.1}, {"step": "RuCl2(CO)* → RuCl2* + CO*", "rev-vdW-DF2": [-0.17, 9.2, 9.8, 10.3], "r²SCAN+rVV10": [-0.09, 0.32, 9.4, 10.0, 10.4], "optB88-vdW": [-0.24, 0.33, 9.2, 9.9, 10.3], "RPBE": [-0.5, 0.23, 10.3, 10.7, 11.0], "bonds_at_the_saddle": "Ru–C 2.96 Å", "log10_prefactor": 12.8}, {"step": "RuCl2* → RuCl* + Cl*", "rev-vdW-DF2": [-0.27, 0.41, 8.0, 8.8, 9.3], "r²SCAN+rVV10": [-0.23, 0.38, 8.4, 9.1, 9.6], "optB88-vdW": [-0.25, 0.41, 8.1, 8.8, 9.4], "RPBE": [-0.36, 0.39, 8.3, 9.0, 9.5], "bonds_at_the_saddle": "Ru–Cl 3.33 Å", "log10_prefactor": 12.4}, {"step": "RuCl* → Ru* + Cl*", "values": "as above"}, {"step": "CO* → CO(g)", "times": "3", "values": "as above"}, {"step": "2 Cl* → Cl2(g)", "note": "No minimum was found for Cl2*, whose pieces stand for it.", "rev-vdW-DF2": [4.57, 4.57, -32.3, -24.0, -18.1], "r²SCAN+rVV10": [5.01, 5.01, -37.1, -27.9, -21.5], "optB88-vdW": [4.54, 4.54, -32.1, -23.8, -18.0], "RPBE": [3.67, 3.67, -22.8, -16.1, -11.4], "log10_prefactor": 16.2}, {"step": "Ru* → Ru(s)", "values": "as above"}]}, "by_thermodynamics": {"about": "Each reactant's most favourable overall reaction by itself or with the film, whatever its rate, among the calculated solids and this network's gases, by rev-vdW-DF2's free energy at 300 °C.", "[RuCl2(CO)3]2": {"reaction": "16/3 RuAl(s) + [RuCl2(CO)3]2(g) → 2 Al2O3(s) + 4/3 AlCl3(s) + 22/3 Ru(s) + 6 C(s)", "electronic energy, and free energy at 200, 300 and 400 °C with each gas at 1 bar, in eV": {"rev-vdW-DF2": [-20.79, -18.27, -17.77, -17.25], "r²SCAN+rVV10": [-21.89, -19.38, -18.87, -18.35], "optB88-vdW": [-21.85, -19.33, -18.83, -18.31], "RPBE": [-14.06, -11.54, -11.04, -10.51]}, "agreement": "The functionals agree on the sign at 300 °C, where they differ by up to 7.83 eV, or 47% of its mean size."}, "Al(C2H5)3": {"reaction": "2 RuAl(s) + Al(C2H5)3(g) → Ru2Al3(s) + 9/4 C(s) + 15/4 CH4(g)", "electronic energy, and free energy at 200, 300 and 400 °C with each gas at 1 bar, in eV": {"rev-vdW-DF2": [-3.03, -4.48, -4.75, -5.01], "r²SCAN+rVV10": [-3.25, -4.7, -4.97, -5.23], "optB88-vdW": [-2.88, -4.33, -4.6, -4.86], "RPBE": [-2.92, -4.37, -4.64, -4.9]}, "agreement": "The functionals agree on the sign at 300 °C, where they differ by up to 0.37 eV, or 8% of its mean size."}}, "decomposition_in_the_gas": {"method": "Single points in Gaussian bases in our DFT code, on PBE0-D3(BJ) structures, for the single steps that a search with the learned potential OrbMol-v2 found likeliest. Saddles have transition-state theory's rates, and bonds that break without one a ceiling, from rejoining at every collision. The rates are for 10 Pa of the vapour in 100 Pa of N2, and are forward ones alone, so less is lost where the products rejoin. Surfaces, chains and routes of several steps aren't counted, and can be far faster. Against 5 measured rates of silanes' and aluminium alkyls' eliminations at high pressure, the rates were off by a mean factor of 18.1 in ωB97M-V, 19.8 in PBE0-D3(BJ) and 86.0 in r²SCAN-D4. As free-energy barriers, in ωB97M-V, 8 differences between them of over 0.2 eV (0.68 on average) were 29% off, and 100% had the right sign. So ωB97M-V missed our pass mark (tenfold, with differences under 50% off and 85% right in sign). No transition metal's rate was checked, nor the slowing at low pressure. These rates aren't in the simulation.", "[RuCl2(CO)3]2": {"fastest_at_400_°C": "Ru2Cl4(CO)6 → Ru2Cl4(CO)5 + CO", "doubts": ["Some of these results are doubtful; see the notes after them."], "log10 of a ceiling on the calculated channels' forward rate per second at 200, 300 and 400 °C": {"ωB97M-V": [6.9, 6.8, 6.8], "PBE0-D3(BJ)": [6.9, 6.8, 6.4], "r²SCAN-D4": [6.8, 6.8, 6.2], "ωB97M(2)": [6.9, 6.8, 6.8], "CCSD(T)": [6.9, 6.8, 6.8]}, "note": "The rate also counts the bridged molecule's own channels, which fade as it splits, so it can fall with temperature.", "notes_on_the_results": {"doubts": ["The splitting of Ru2Cl4(CO)6 isn't counted as decomposition. In ωB97M-V, under 0.1% of the formula units in 10 Pa are single RuCl2(CO)3 at 100 °C, and 6.03% at 400 °C. The total lacks their reactions with each other, and the oligomers' own channels, but for a neutral ligand's loss."]}}, "Al(C2H5)3": {"fastest_at_400_°C": "Al(C2H5)3 → AlH(C2H5)2 + C2H4", "log10 of the calculated channels' forward rate per second at 200, 300 and 400 °C": {"ωB97M-V": [-1.5, 1.0, 2.8], "PBE0-D3(BJ)": [-0.8, 1.6, 3.3], "r²SCAN-D4": [0.5, 2.6, 4.2], "ωB97M(2)": [-2.0, 0.6, 2.4], "CCSD(T)": [-1.8, 0.8, 2.6]}}}}, "simulated_growth": {"about": "Simulated every 25 °C. Growth is the metal's atoms a nm² in the last cycle, and counts from 0.15. It's unlimited, as in chemical vapour deposition, if it's over 30 or if a dose of the precursor by itself still deposits over a quarter as much after 200 to 1,900 s of it, on the shared steps, which lack any traps or routes that this cycle's add. That deposit may then still be changing, by tenfold or more. What one reactant deposits otherwise is named at about that share, and etching is a net loss of the metal. Such rates assume an endless supply of gas. Self-limited growth needn't be saturated, since the cycle may clear the residues that stop a reactant by itself. A window is where growth is self-limited, the metal's share of the deposit is within 9 at.% of the film's, the precursor doesn't go on depositing with its residues, and no foreign solid is named. One is named only if it's favoured at the end of every dose (in unlimited growth, of the precursor's), among the elements and the incomplete set of compounds, nearly all binary, that were calculated. The face also has to hold over one atom a nm² of each of its foreign elements, even if only in whole ligands, so a solid may be favoured within a window too. Of several, the one that gains most for each of its atoms is named, though another may be more stable. Where the cycles swing, and no solid passes that test in all of them, one that passes it in over half of them is named. All four functionals put every checked deposition from a halide, a carbonyl or RuO4 too far uphill, by about half of its enthalpy's mean size, so a lack of growth, or etching, may be false even where they agree.", "doubt": "Any metal from the precursor by itself grows at this compound face's rates, though it would soon cover the face, so such growth may be false. The precursor's carbon has no sink in the model's main runs, so any that stays shuts the face, and limits the growth by assumption. A lack of deposition by the precursor alone, or a window's upper end, is therefore no sign that it's stable. In the other limit, if its carbon can also become graphite with no barrier, which may be too easy, the precursor alone first goes on depositing at 300 °C in rev-vdW-DF2. Only bare C atoms and chains become graphite, so any other fragments can jam the face, and delay that by over 100 K. AlCl3 or RuCl3 (which is assumed to be as volatile as RuI3) leaves as fast as its vapour pressure in the model allows at 425 to 525 °C in rev-vdW-DF2; 375 to 625 °C in r²SCAN+rVV10; 75 and 425 to 500 °C in optB88-vdW. That rate is an upper bound, and the pressure can be several powers of ten off, so any etching, onset or end of growth there is unsure. In rev-vdW-DF2 at 175 to 400 °C a dose converts or removes nearly all of the main solid in the one layer within reach, so with a deeper reach it might go on.", "rev-vdW-DF2": {"outcomes": {"50 to 75 °C": "no growth of RuAl, with solid C favoured", "100 to 150 °C": "self-limited growth, with solid C favoured", "175 °C": "unlimited growth, with solid C favoured; a dose converts or removes nearly all of the main solid within reach, so the amounts may depend on that assumed depth", "200 °C": "unlimited growth; a dose converts or removes nearly all of the main solid within reach, so the amounts may depend on that assumed depth", "225 to 325 °C": "unlimited growth, off the film's composition, with solid C favoured; a dose converts or removes nearly all of the main solid within reach, so the amounts may depend on that assumed depth", "350 to 425 °C": "unlimited growth, off the film's composition, with solid C favoured; a dose converts or removes nearly all of the main solid within reach, so the amounts may depend on that assumed depth; the co-reactant by itself, from the clean face, goes on depositing its own metal", "450 to 650 °C": "unlimited growth, off the film's composition, with solid C favoured; the co-reactant by itself, from the clean face, goes on depositing its own metal"}, "°C": [100, 150, 200, 250, 300, 350, 400], "Ru in a cycle": [0.45, 24, 36, 44, 45, 47, 51], "Al in a cycle": [0.45, 25, 50, 89, 100, 150, 270], "Ru from the precursor alone, with no sink for its carbon": [0, 0, 0, 0.017, 0.21, 1.9, 13], "Ru from the precursor alone, if its residues can form solids, and its carbon graphite, with no barrier": [0, 0, 0, 0.017, 0.21, 1.9, 13], "atoms from Al(C2H5)3 alone, in one dose after a long exposure of the clean face": [0.0086, 0, 0.026, 0.31, 3.0, 20, 96], "still_changing_in_the_last_cycle": "75 to 100 °C", "C left in broken ligands by its first dose": [0, 0, 0, 0, 0, 0, 0], "at_75_°C_where_the_cycles_give_no_growth": {"left_on_each_nm2": {"H*": 7.9, "AlCl*": 7.0, "Ru(CO)3*": 2.6, "C2H2*": 0.64}, "most_limiting_step": "CO* → CO(g), in the dose and purge of [RuCl2(CO)3]2. Its barrier on the bare face is 2.26 eV. Made ten times faster both ways, it raises the growth a few cycles later from 0.049 to 0.6, the most of 2 tried that pile up no residue. Over the last 20 of 200 more cycles the mean growth is 0.38 with that haste, and 0.07 without."}}, "r²SCAN+rVV10": {"outcomes": {"50 to 100 °C": "no growth of RuAl, with solid C favoured", "125 °C": "self-limited growth, with solid Al2O3 favoured", "150 °C": "self-limited growth, with solid C favoured; a dose converts or removes nearly all of the main solid within reach, so the amounts may depend on that assumed depth", "175 °C": "self-limited growth, off the film's composition, with solid C favoured; a dose converts or removes nearly all of the main solid within reach, so the amounts may depend on that assumed depth", "200 °C": "unlimited growth, with solid C favoured; a dose converts or removes nearly all of the main solid within reach, so the amounts may depend on that assumed depth", "225 °C": "unlimited growth, off the film's composition, with solid C favoured; a dose converts or removes nearly all of the main solid within reach, so the amounts may depend on that assumed depth", "250 °C": "unlimited growth, off the film's composition; a dose converts or removes nearly all of the main solid within reach, so the amounts may depend on that assumed depth", "275 to 350 °C": "unlimited growth, off the film's composition, with solid C favoured; a dose converts or removes nearly all of the main solid within reach, so the amounts may depend on that assumed depth", "375 to 500 °C": "unlimited growth, off the film's composition, with solid C favoured; a dose converts or removes nearly all of the main solid within reach, so the amounts may depend on that assumed depth; the co-reactant by itself, from the clean face, goes on depositing its own metal", "525 to 650 °C": "unlimited growth, off the film's composition, with solid C favoured; the co-reactant by itself, from the clean face, goes on depositing its own metal"}, "°C": [100, 150, 200, 250, 300, 350, 400], "Ru in a cycle": [0.026, 1.3, 34, 39, 45, 46, 48], "Al in a cycle": [0.026, 1.6, 44, 79, 94, 110, 160], "Ru from the precursor alone, with no sink for its carbon": [0.021, 0, 0, 0, 0.01, 0.12, 1.0], "Ru from the precursor alone, if its residues can form solids, and its carbon graphite, with no barrier": [0.021, 0, 0, 0, 0.01, 0.12, 1.0], "atoms from Al(C2H5)3 alone, in one dose after a long exposure of the clean face": [0, 0, 0.023, 0.091, 0.91, 6.1, 31], "still_changing_in_the_last_cycle": "125 °C", "C left in broken ligands by its first dose": [0, 0, 0, 0, 0, 0, 0], "at_100_°C_where_the_cycles_give_no_growth": {"left_on_each_nm2": {"AlCl*": 8.2, "H*": 7.9, "Al*": 3.9, "Ru(CO)3*": 2.8}, "most_limiting_step": "CO* → CO(g), in the dose and purge of [RuCl2(CO)3]2. Its barrier on the bare face is 2.42 eV. Made ten times faster both ways, it raises the growth a few cycles later from 0.026 to 0.14, the most of 13 tried that pile up no residue. Over the last 20 of 200 more cycles the mean growth is 0.12 with that haste, and 0.024 without."}}, "optB88-vdW": {"outcomes": {"50 °C": "self-limited growth, off the film's composition, with solid C favoured", "75 to 100 °C": "self-limited growth, with solid C favoured", "125 to 175 °C": "unlimited growth, with solid C favoured; a dose converts or removes nearly all of the main solid within reach, so the amounts may depend on that assumed depth", "200 to 325 °C": "unlimited growth, off the film's composition, with solid C favoured; a dose converts or removes nearly all of the main solid within reach, so the amounts may depend on that assumed depth", "350 to 475 °C": "unlimited growth, off the film's composition, with solid C favoured; a dose converts or removes nearly all of the main solid within reach, so the amounts may depend on that assumed depth; the co-reactant by itself, from the clean face, goes on depositing its own metal", "500 to 650 °C": "unlimited growth, off the film's composition, with solid C favoured; the co-reactant by itself, from the clean face, goes on depositing its own metal"}, "°C": [100, 150, 200, 250, 300, 350, 400], "Ru in a cycle": [4.1, 35, 37, 44, 45, 47, 48], "Al in a cycle": [4.1, 40, 75, 91, 110, 170, 260], "Ru from the precursor alone, with no sink for its carbon": [0, 0, 0, 0, 0.051, 0.46, 3.4], "Ru from the precursor alone, if its residues can form solids, and its carbon graphite, with no barrier": [0, 0, 0, 0, 0.051, 0.46, 3.4], "atoms from Al(C2H5)3 alone, in one dose after a long exposure of the clean face": [0, 0.0065, 0.045, 0.51, 4.2, 23, 96], "still_changing_in_the_last_cycle": "50 to 75 °C", "C left in broken ligands by its first dose": [0, 0, 0, 0, 0, 0, 0]}, "RPBE": {"outcomes": {"50 to 100 °C": "self-limited growth, off the film's composition, with solid C favoured", "125 °C": "self-limited growth, off the film's composition", "150 to 175 °C": "self-limited growth, off the film's composition, with solid C favoured", "200 °C": "self-limited growth, off the film's composition, with solid C favoured; a dose converts or removes nearly all of the main solid within reach, so the amounts may depend on that assumed depth", "225 to 350 °C": "self-limited growth, with solid C favoured; a dose converts or removes nearly all of the main solid within reach, so the amounts may depend on that assumed depth", "375 to 475 °C": "unlimited growth, off the film's composition, with solid C favoured; a dose converts or removes nearly all of the main solid within reach, so the amounts may depend on that assumed depth", "500 to 525 °C": "unlimited growth, off the film's composition, with solid C favoured", "550 to 600 °C": "unlimited growth, with solid C favoured", "625 to 650 °C": "unlimited growth, off the film's composition, with solid C favoured"}, "°C": [100, 150, 200, 250, 300, 350, 400], "Ru in a cycle": [10, 9.8, 12, 25, 26, 29, 34], "Al in a cycle": [0.49, 0.58, 8.3, 30, 30, 41, 59], "Ru from the precursor alone, with no sink for its carbon": [0, 0.0086, 0.042, 0.16, 0.55, 2.4, 8.1], "Ru from the precursor alone, if its residues can form solids, and its carbon graphite, with no barrier": [0, 0.0086, 0.042, 0.16, 0.55, 2.4, 8.1], "atoms from Al(C2H5)3 alone, in one dose after a long exposure of the clean face": [0, 0, 0, 0, 0.0091, 0.021, 0.063], "where_the_layer_swings_from_cycle_to_cycle_so_that_the_last_ones'_mean_is_given": "75 and 575 °C", "C left in broken ligands by its first dose": [0, 0, 0, 0, 0, 0, 0]}, "rev-vdW-DF2, if every adsorbate crowds every other": {"50 °C": "no growth of RuAl, with solid AlCl3 favoured", "75 °C": "no growth of RuAl", "100 to 125 °C": "no growth of RuAl, with solid C favoured", "150 to 200 °C": "self-limited growth, off the film's composition, with solid C favoured; a dose converts or removes nearly all of the main solid within reach, so the amounts may depend on that assumed depth", "225 to 275 °C": "no growth of RuAl", "300 to 475 °C": "unlimited growth, off the film's composition", "500 to 650 °C": "unlimited growth, off the film's composition, with solid C favoured"}, "rev-vdW-DF2, if a metal atom can join or leave the film with one halogen, as at a kink": {"50 to 75 °C": "no growth of RuAl, with solid C favoured", "100 to 150 °C": "self-limited growth, with solid C favoured", "175 °C": "unlimited growth, with solid C favoured; a dose converts or removes nearly all of the main solid within reach, so the amounts may depend on that assumed depth", "200 °C": "unlimited growth; a dose converts or removes nearly all of the main solid within reach, so the amounts may depend on that assumed depth", "225 to 325 °C": "unlimited growth, off the film's composition, with solid C favoured; a dose converts or removes nearly all of the main solid within reach, so the amounts may depend on that assumed depth", "350 to 425 °C": "unlimited growth, off the film's composition, with solid C favoured; a dose converts or removes nearly all of the main solid within reach, so the amounts may depend on that assumed depth; the co-reactant by itself, from the clean face, goes on depositing its own metal", "450 to 650 °C": "unlimited growth, off the film's composition, with solid C favoured; the co-reactant by itself, from the clean face, goes on depositing its own metal"}}, "one_simulated_cycle": {"about": "Cycle 22 of rev-vdW-DF2's simulation at 125 °C, on each nm². Only the largest amounts are given.", "doses": [{"dose": "[RuCl2(CO)3]2", "gases_given_off_less_taken_up": {"CO(g)": 6.3, "AlCl3(g)": 1.1, "[RuCl2(CO)3]2(g)": -1.0, "H2(g)": 0.7, "C2H4(g)": 0.41, "C2H2(g)": 0.24, "C2H6(g)": 0.024}, "left_after_its_purge": {"AlCl*": 7.7, "C2H2*": 7.6, "H*": 4.3, "CHC*": 0.07, "AlCl3*": 0.064}, "change_in_solids": {"RuAl(s)": 1.1, "Ru(s)": 1.0}}, {"dose": "Al(C2H5)3", "gases_given_off_less_taken_up": {"C2H4(g)": 9.8, "H2(g)": 4.8, "Al(C2H5)3(g)": -3.8, "Al(C2H5)2Cl(g)": 0.39, "Al(C2H5)Cl2(g)": 0.19, "C2H6(g)": 0.061, "C2H2(g)": 0.035}, "left_after_its_purge": {"C2H2*": 7.8, "AlCl*": 7.2, "H*": 5.3, "Al*": 2.4, "Al(C2H5)*": 0.43}, "change_in_solids": {"Ru(s)": -1.0, "RuAl(s)": 0.99}}]}, "simulated_window_up_to_400_°C": {"rev-vdW-DF2": "none", "r²SCAN+rVV10": "none", "optB88-vdW": "none", "RPBE": "none", "agreement": "No functional has one.", "rev-vdW-DF2, if every adsorbate crowds every other": "none", "rev-vdW-DF2, if a metal atom can join or leave the film with one halogen, as at a kink": "none", "self-limited growth, without the window's other conditions": {"rev-vdW-DF2": "100 to 150 °C", "r²SCAN+rVV10": "125 to 175 °C", "optB88-vdW": "50 to 100 °C", "RPBE": "50 to 350 °C"}}}